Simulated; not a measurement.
{"property": "binding of a point defect to a dislocation", "host": "AlAs", "host_structure": "zinc-blende", "dislocation": "perfect 60° dislocation", "burgers_vector": "1/2⟨110⟩, 4.02 Å long", "line": "⟨110⟩", "glide_plane": "{111}", "core": "As core", "form": "glide set, with a 5/7 ring and a single period (rings as seen along the line)", "defect": "Bi in place of As", "series": ["Substitutes for As, and its vacancy, at the perfect 60° dislocation (As core) in AlAs, by defect", "Bi in place of As at the dislocations of AlAs, by dislocation"], "definition": "The defect's energy in the perfect crystal less that at its best place found at the core, each over the same cell without it, so that a positive value means attraction. The defect is defined by the atoms added and removed, and may take any shape. The main value has the Fermi level at the middle of each method's own gap, and on each side the charge that HSE06 makes stable there, among those found. The cores' own bands keep their filling.", "cell": "A periodic cell of 576 atoms, 16.1 Å long along the line, has two straight dislocations of opposite sign. Each lies 20 Å from the nearest other, and the cell was strained to cancel its mean stress, except along the line. They were begun undissociated, and the cell is too small for widely split partials. The two cores are chemically unlike, and can carry opposite charges, which shifts each one's electrostatic potential. One dislocation takes the defect.", "method": "Plane-wave PAW DFT in our DFT code, at 0 K, with no vibrations or spin–orbit coupling. Every run has a cutoff of 330 eV (the middle of its fade, and below the program's default for many elements), with our DFT code's larger frozen core for As, and Gaussian smearing of 0.01 eV. r²SCAN relaxed the structures, at its own lattice. The values in HSE06 and a dielectric-dependent r²SCAN hybrid (12.1% exact exchange, which is 1/ε∞ in r²SCAN) are single points on those. Each supercell's energy follows our DFT code's search for lower electronic states, magnetic ones included. The reference is a perfect supercell of 576 atoms with the same length along the line. Forces are under 0.02 eV/Å, at the k-point (¼, ¼, ¼). Charged cells have Kumagai and Oba's correction, with r²SCAN's static permittivity (a mean of 10.3), and the two cells are aligned by the potential at the atoms farthest from the cores. A charge counts only where our own test finds its carriers bound to the defect, and not spread through the cell or along a core. A carrier that only a hybrid's own relaxation would trap is missed.", "search": "At the core the learned potential PET-MAD made 57 relaxations, from unlike sites and from random leaps. At each charge of the main search another learned potential relaxed 37 starts. DFT relaxed 19 structures: the lowest of those and some sites picked for their strain or bonding, and at other charges its own lowest and some with a bond opened. The perfect crystal was searched likewise, with 3 in DFT.", "known_errors": "This kind of calculation missed its small check against measurements. In Si, r²SCAN binds neutral O 44% and neutral B 90% more strongly than measured, and neutral Au 53% more weakly, though measurements average over sites. A weaker check of sites, mostly against images of nitride alloys, passed with 9 of 10: in eight cases in GaN, AlN and diamond (four from one experiment) r²SCAN puts the solute on the observed side of the core, as its size alone would, and in GaN it picks the dislocation that gathers more Al, but not the one that gathers more Mg. Binding energies in other hosts, and the charge levels, are unchecked. In 15 repeats, a cell with 1.8 times the atoms changed r²SCAN's binding by 0.025 eV (3%) on average, and by up to 0.08 eV (20%) for a charged dopant in GaAs. In 5, a longer line changed it by 0.016 eV (1%) on average. In 29 random cases, two searches from different seeds, one twice as wide and neither with exchanges of atoms, gave main values within 0.05 eV in 25. For a vacancy and an interstitial in SiC they differed by 0.6 and 0.7 eV (19 and 66%). In 6 cases the energy at some charge differed by over 0.1 eV, so the other charges and the levels are less sure. On 67 bindings in 14 semiconductors, r²SCAN in VASP differed by 0.024 eV (2%) on average, and at most by 0.18 eV (43%), for Cu in InP. That leaves out five in which VASP ended in another spin state, and those in which it gave no value. In 58 tests of r²SCAN, PBEsol and RPBE on small cells, these settings gave forces within 0.5% of those at 600 eV with the default cores.", "charge": {"at_the_core": 0, "in_the_perfect_crystal": 0}, "binding_energy_eV": {"r²SCAN": 0.61, "HSE06": 0.58, "dielectric-dependent r²SCAN hybrid": 0.57}, "agreement": "All find attraction. They span 0.04 eV, or 7% of their mean size.", "second_code": {"about": "r²SCAN single points on the same structures and k-points, in VASP at 520 eV with its own PAW files and from the same starting moments, with the charge 0 on both sides.", "binding_eV": {"VASP": 0.6, "our DFT code": 0.61}}, "by_charge": {"+2": {"r²SCAN at the core": "2 Al + 2 As at 2.68–2.86 Å, 0.0 μB", "r²SCAN in the perfect crystal": "leaves holes in a band"}, "+1": {"r²SCAN at the core": "3 Al + 1 As at 2.70–3.34 Å, 1.0 μB", "r²SCAN in the perfect crystal": "not calculated"}, "0": {"r²SCAN at the core": "3 Al + 1 As at 2.62–3.23 Å, 0.0 μB", "r²SCAN in the perfect crystal": "4 Al at 2.65 Å, 0.0 μB", "binding_eV": {"r²SCAN": 0.61, "HSE06": 0.58}}, "−2": {"r²SCAN at the core": "changes the other dislocation's bonds, probably by passing carriers to it", "r²SCAN in the perfect crystal": "leaves electrons in a band"}}, "charge_levels": {"about": "Transitions between the charges that count, in eV above the perfect crystal's valence edge, so with no shallow, hydrogen-like ones. HSE06 has only the charges that r²SCAN makes stable, or nearly so, in or near its gap, at the core or in the crystal. The core's are given only within the window in which the clean core stays neutral, as judged by the clean array's bands and by opening or forming a bond to trap two carriers, with like trials of one. Here it's narrowed by a deeper trap, which separate runs found by relaxing a guest's charged form without the guest.", "r²SCAN": {"crystal's_gap": 1.81, "in_the_perfect_crystal": "none found", "window": [0.59, 1.35], "at_the_core": {"+2/0": 0.76}, "binding_eV_with_the_Fermi_level_at_the_window's_ends": [0.95, 0.61]}, "HSE06": {"crystal's_gap": 2.09, "in_the_perfect_crystal": "none found", "window": [0.83, 1.65], "at_the_core": {"+2/0": 0.97}, "binding_eV_with_the_Fermi_level_at_the_window's_ends": [0.87, 0.58]}}, "by_place": {"about": "r²SCAN's binding at each unlike place that it relaxed, with the charge 0 there and in the perfect crystal.", "columns": ["x from the core's middle (Å)", "y", "the clean site's volume (% over the crystal's)", "nearest atoms", "binding (eV)"], "rows": [[0.8, -0.1, 8.5, "3 Al + 1 As at 2.62–3.23 Å", 0.61], [-1.5, 3.2, 8.4, "4 Al at 2.69–2.77 Å", 0.52], [-1.4, -0.2, -4.3, "3 Al + 1 As at 2.62–2.69 Å", 0.14], [10.3, 9.9, 0.0, "4 Al at 2.65–2.66 Å", 0.01, "between the dislocations"], [0.9, -0.4, 8.5, "2 Al + 2 As at 2.64–2.87 Å", -0.27], [1.0, -0.4, 8.5, "2 Al + 2 As at 2.65–2.77 Å", -0.49], [-0.9, -3.6, -7.6, "4 Al at 2.58–2.64 Å", -0.53]]}, "structures_in_r²SCAN": {"about": "Of the main states. Atoms are given in Å from the guest, with z along the line, and at the core y normal to {111}. The crystal's nearest neighbours are 2.46 Å apart. A Löwdin charge depends on its basis, and suits only a comparison of the two places.", "clean_core": {"period_ang": 4.02, "in_8.03_ang_of_line": {"rings_of_3_4_5_or_7_atoms": {"5": 2, "7": 6}, "atoms_without_their_four_usual_neighbours": {"As bonded to 2 Al and 1 As": 2, "As bonded to 3 Al and 1 As": 2}}, "shortest_and_longest_bonds_ang": {"Al–As": [2.38, 2.6], "As–As": [2.46, 2.46]}, "least_and_greatest_bond_angle_deg": [81, 135]}, "at_the_core": {"ang_from_the_core's_middle": 0.8, "side": "level with its middle", "clean_site's_Voronoi_volume_percent_over_the_crystal's": 8.5, "clean_site's_neighbours": {"Al": 2, "As": 1}, "electron's_potential_energy_at_the_clean_site_over_the_far_atoms'_eV": 0.28, "nearest_atoms": "3 Al + 1 As at 2.62–3.23 Å", "ang_off_its_site": 0.22, "host_atoms_that_moved_over_0.3_bonds": 0, "Lowdin_charge_e": 0.09, "moment_added_to_the_cell_muB": 0.0, "atoms": ["Bi 0.00 0.00 0.00", "Al 2.17 0.86 -1.17", "Al 0.50 -2.64 -0.08", "As -2.29 -0.21 -1.46", "Al -3.06 0.84 0.56", "As -2.19 -0.23 2.60", "As 3.31 -0.01 1.02", "Al 1.98 0.77 2.91", "As -0.06 -0.13 3.84", "As 1.56 3.30 -1.28", "As -1.72 -3.50 0.23", "Al 0.21 3.95 0.71", "As -2.32 3.26 0.61", "Al -2.74 -2.59 -1.73", "As -0.04 -0.12 -4.16", "As 1.62 -3.38 1.93", "As 1.60 -3.36 -2.14", "Al -2.72 -2.61 2.28"]}, "in_the_perfect_crystal": {"nearest_atoms": "4 Al at 2.65 Å", "ang_off_its_site": 0.0, "host_atoms_that_moved_over_0.3_bonds": 0, "Lowdin_charge_e": -0.09, "moment_added_to_the_cell_muB": 0.0, "relaxation_volume_from_the_cell's_pressure_ang3": 15.5, "atoms": ["Bi 0.00 0.00 0.00", "Al -1.25 0.89 2.16", "Al -1.25 0.89 -2.16", "Al 0.00 -2.65 0.00", "Al 2.50 0.89 0.00", "As 0.00 0.00 4.06", "As 0.00 0.00 -4.06", "As 3.53 0.00 2.04", "As 1.18 -3.33 2.04", "As 3.53 0.00 -2.04", "As 1.18 -3.33 -2.04", "As -2.36 -3.33 0.00", "As 2.35 3.33 0.00", "As -3.53 0.00 2.03", "As -3.53 0.00 -2.03", "As -1.18 3.33 2.03", "As -1.18 3.33 -2.03"]}}, "run_times": ["r²SCAN relaxation of the host alone in the dipole's cell, with a search for lower electronic states, in our DFT code (576 atoms): 31 s on one H100.", "a search of a defect's sites and shapes, with the learned potential PET-MAD, 2 runs (576 atoms): 142 to 228 s each on 16 vCPUs (AMD EPYC, Intel Xeon).", "r²SCAN relaxation of the defect in the dipole's cell, with a search for lower electronic states, in our DFT code, 19 runs (576 atoms): 29 to 165 s each on one H100.", "relaxations with a learned potential, and not DFT, 7 runs (576 atoms): 5 to 13 s each on one shared H100.", "r²SCAN relaxation of the host after the guest has left, in the dipole's cell, with a search for lower electronic states, in our DFT code, 3 runs (576 atoms): 35 to 59 s each on one H100.", "HSE06 single point of the defect in the dipole's cell, with a search for lower electronic states, in our DFT code, 3 runs (576 atoms): 50 to 55 s each on one H100.", "HSE06 single point of the host alone in the dipole's cell, with a search for lower electronic states, in our DFT code (576 atoms): 49 s on one H100.", "r²SCAN relaxation of carriers that the clean core traps, in the dipole's cell, with a search for lower electronic states, in our DFT code, 8 runs (576 atoms): 31 to 216 s each on one H100.", "HSE06 single point of carriers that the clean core traps, in the dipole's cell, with a search for lower electronic states, in our DFT code, 2 runs (576 atoms): 49 to 68 s each on one H100.", "dielectric-dependent r²SCAN hybrid single point of the defect in the dipole's cell, with a search for lower electronic states, in our DFT code (576 atoms): 84 s on one H100.", "dielectric-dependent r²SCAN hybrid single point of the host alone in the dipole's cell, with a search for lower electronic states, in our DFT code (576 atoms): 70 s on one H100.", "r²SCAN relaxation of the host alone in the perfect supercell, with a search for lower electronic states, in our DFT code (576 atoms): 24 s on one H100.", "r²SCAN relaxation of the defect in the perfect supercell, with a search for lower electronic states, in our DFT code, 3 runs (576 atoms): 27 to 48 s each on one H100.", "HSE06 single point of the defect in the perfect supercell, with a search for lower electronic states, in our DFT code (576 atoms): 51 s on one H100.", "HSE06 single point of the host alone in the perfect supercell, with a search for lower electronic states, in our DFT code (576 atoms): 50 s on one H100.", "dielectric-dependent r²SCAN hybrid single point of the defect in the perfect supercell, with a search for lower electronic states, in our DFT code (576 atoms): 72 s on one H100.", "dielectric-dependent r²SCAN hybrid single point of the host alone in the perfect supercell, with a search for lower electronic states, in our DFT code (576 atoms): 72 s on one H100."]}